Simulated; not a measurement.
{"formula": "LuZnPO", "space_group": "R-3m", "property": "relaxed structure and formation energy", "method": {"name": "r²SCAN", "program": "dft", "known_error": "On compounds other than oxides and halides in our tests, it missed measured formation enthalpies by 0.06 eV per atom and volumes by 1.6% on average. Its competing phases and elements may have used any of our builds. Put on one zero, their energies agreed within 0.13 meV per atom in nine of ten, but about one magnetic run in fifty ended in another state."}, "notes": ["A learned potential took the relaxation's first steps, and DFT finished it. No distortion of lower symmetry was looked for, except any that an order of spins or orbitals brings, so the crystal may be unstable against one.", "The hull is built from a list of measured and predicted phases of these elements, in the same method. Most of those were relaxed by a learned potential and then loosely by DFT, which in a few left the potential's cell as it was.", "The gap in r²SCAN is typically 20 to 30% too narrow, by our tests."], "caution": "Some of these results are doubtful; see the notes after them.", "structure": {"cell": {"a": 3.821, "c": 29.855}, "sites": [["Lu", "6c", 0, 0, 0.1209], ["Zn", "6c", 0, 0, 0.3039], ["P", "6c", 0, 0, 0.3892], ["O", "6c", 0, 0, 0.1944]], "relaxed_in": "r²SCAN", "before_relaxation": {"source": "a calculated one, made by putting other elements into a structure from the Materials Project or the Crystallography Open Database and relaxing it with the learned potential PET-OMat", "space_group": "R-3m", "cell": {"a": 3.842, "c": 29.907}, "sites": [["Lu", "6c", 0, 0, 0.1214], ["Zn", "6c", 0, 0, 0.3033], ["P", "6c", 0, 0, 0.3899], ["O", "6c", 0, 0, 0.1944]]}}, "values": {"formation_energy_eV_per_atom": -2.03, "energy_above_hull_meV_per_atom": 0, "cohesive_energy_eV_per_atom": 5.04, "band_gap_eV": 1.32, "gap_is_direct": false, "least_direct_gap_eV": 1.38, "density_g_per_cm3": 7.58, "volume_Å3_per_atom": 15.73, "magnetic_order": "none", "dimensions_of_bonding": 3, "is_polar": false, "nearest_neighbours_Å": {"Lu–O": 2.2, "Zn–P": 2.34}, "neighbours": {"Lu": "4 O (1 at 2.20 and 3 at 2.27 Å) and 3 P at 2.94 Å", "Zn": "4 P (3 at 2.34 and 1 at 2.55 Å) and 3 Zn at 2.82 Å [ZnP₄ tetrahedron]", "P": "4 Zn (3 at 2.34 and 1 at 2.55 Å) and 3 Lu at 2.94 Å", "O": "4 Lu (1 at 2.20 and 3 at 2.27 Å)"}, "shortest_distances_of_other_pairs_Å": {"Lu–Zn": 3.51, "Lu–Lu": 3.51}, "lowest_mixture_of_other_formulas": [{"formula": "LuZn3P3", "space_group": "P6_3/mmc", "share_of_atoms": 0.583, "formation_energy_eV_per_atom": -0.713, "structure_is_by_analogy": true}, {"formula": "Lu2O3", "space_group": "Ia-3", "share_of_atoms": 0.417, "formation_energy_eV_per_atom": -3.86, "structure_is_from": "the Materials Project"}], "energy_above_that_mixture_meV_per_atom": -6}, "notes_on_the_results": {"notes": ["Through its 3 P and 4 O, Lu shares edges with 9 Lu and 3 Zn, and corners with 6 Zn. Through its 4 P, Zn shares edges with 3 Lu and 3 Zn, and corners with 6 Lu and 6 Zn (Zn–P–Zn 109°).", "The formation energy is relative to hcp Lu (ferromagnetic in r²SCAN, unlike the real metal; the moments lower that metal by about 25 meV per Lu atom), hcp Zn, black P (measured enthalpies usually start from red P or else from white P, which lies higher) and O₂ molecules.", "Learned potentials relaxed some other structures of this formula and put them higher, and DFT didn't calculate them, so one may still be lower. The nearest is in space group P4/nmm, and is estimated to lie about 25 meV per atom higher.", "The relaxed crystal is itself among the listed phases, one built by analogy with a form of DyZnPO.", "No moments survive from a start with parallel spins.", "The band gap is indirect, from the zone-boundary point k = (0, 0, 1.5) to Γ. The least direct gap lies at Γ. Here k is in the reciprocal axes of the conventional cell."]}, "run_times": {"relaxation_and_ground_state": ["r²SCAN single point, 2 runs (8 atoms): 6 s (432 k-points) and 7 s (100 k-points, spin-polarised) on 4 vCPUs.", "r²SCAN relaxation (8 atoms, 100 k-points, 5 steps): 8 s on 4 vCPUs (Intel Xeon).", "r²SCAN single point with band energies, 2 runs (8 atoms, 100 k-points): 5 s (bands at 8 k-points) and 7 s (bands at 61 k-points) on 4 vCPUs.", "Together these used 2.2 vCPU-minutes."]}}